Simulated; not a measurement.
{"formula": "Tl2PbRuF8", "space_group": "P2/m", "property": "effective masses", "method": {"name": "r²SCAN without spin–orbit coupling or phonons, as the bare bands' conductivity masses, averaged over each edge's carriers at 300 K", "program": "The DFT code and BoltzTraP2 26.3.1"}, "notes": ["A carrier's mass is the harmonic mean over directions.", "The distance to the next band is the least at one k-point, among the states within 0.1 eV of the edge.", "Spin–orbit coupling on its heavy atoms can change the masses markedly.", "The moments are held in their order, which a real crystal may have lost at 300 K. Another order, even of nearly the same energy, can halve or double a heavy mass.", "Values are capped at 50 mₑ. A heavier mass is only rough, and the interpolation's noise can make it far too light.", "The remaining notes are on the crystal's structure and ground state.", "The magnetic orders were compared without spin–orbit coupling, which is strong on Ru, and can change which is lowest.", "r²SCAN can choose the wrong magnetic order, or give one to a crystal that really has none."], "caution": "Some of these results are doubtful; see the notes after them.", "structure": {"cell": {"a": 4.4, "b": 7.603, "c": 6.395, "beta": 95.5}, "sites": [["Tl", "2i", 0, 0.2579, 0], ["Pb", "1g", 0.5, 0, 0.5], ["Ru", "1h", 0.5, 0.5, 0.5], ["F", "2m", 0.0147, 0, 0.2713], ["F", "2n", 0.1288, 0.5, 0.3313], ["F", "4o", 0.3996, 0.3037, 0.6819]], "relaxed_in": "r²SCAN", "starting_structure": "a calculated one from the Alexandria database"}, "values": {"electron_mass_mₑ": 37, "electron_masses_by_direction_mₑ": {"along c": 16, "along b": "over 50", "normal to the bc plane": "over 50"}, "electron_density_of_states_mass_mₑ": 15, "effective_density_of_conduction_states_at_300_K_per_cm3": 1.5e+21, "distance_to_the_next_conduction_band_of_its_spin_eV": 0.0, "hole_mass_mₑ": 3.8, "hole_masses_by_direction_mₑ": {"along b": 1.3, "at 2° from [10−1]": "over 50", "at 23° from [101]": "over 50"}, "hole_density_of_states_mass_mₑ": 9.1, "effective_density_of_valence_states_at_300_K_per_cm3": 6.9e+20, "distance_to_the_next_valence_band_of_its_spin_eV": 0.6}, "ground_state": {"method": "r²SCAN", "program": "dft", "energy_above_hull_meV_per_atom": 82, "magnetic_order": "antiferromagnetic"}, "notes_on_the_results": {"notes": ["Electrons: 16.1 mₑ along c, 60 along b and 470 normal to the bc plane, with a harmonic mean of 37.1. Their density-of-states mass, with all bands and valleys, is 15.3 mₑ. At the edge's own wavevector, the next band of its spin lies 0.08 eV higher. Among the states within 0.1 eV of the edge, that vertical distance falls to zero.", "Holes: 1.29 mₑ along b, 100 at 2° from [10−1] and 420 at 23° from [101], with a harmonic mean of 3.82. Their density-of-states mass, with all bands and valleys, is 9.12 mₑ. At the edge's own wavevector, the next band of its spin lies 0.60 eV lower. Among the states within 0.1 eV of the edge, that vertical distance is no smaller.", "The gap of these bands, 0.84 eV, is well under HSE06's, 2.50, so their edges may be other states than the real ones, or have other shapes.", "The magnetic cell is twice as large as the crystal's primitive cell. That folds the bands, so the next band can be the same one, brought from another wavevector.", "The remaining notes are on the crystal's structure and ground state.", "The crystal's relaxation moved far from the starting structure.", "Without a U, the gap in r²SCAN of a compound with moments on an open d shell can be several times too narrow."], "on_the_method": {"known_error": "We have no test on magnets or on bands as narrow as its electrons' and holes', whose masses depend strongly on the functional, and whose real carriers often hop as small polarons."}}, "run_times": {"this_property": ["r²SCAN single point with band energies, 4 runs (24 atoms, 96 k-points, spin-polarised): from 30 s (bands at 44 k-points) to 2.4 min (bands at 320 k-points) on 16 vCPUs, summing to 4.3 min.", "BoltzTraP2, band interpolation and Boltzmann transport (24 atoms, 6 bands, 269 irreducible k-points): 3 s on 4 vCPUs (Intel Xeon).", "Together these used 68 vCPU-minutes."]}}